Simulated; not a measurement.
{"formula": "HoCrB4", "space_group": "Pbam", "property": "orbital make-up of the electronic states", "method": {"name": "r²SCAN, with Löwdin's projections of the states", "program": "our DFT code", "known_error": "In our tests on 61 crystals, our DFT code and VASP agreed within 0.05 eV on a centre and 1 point on a share nine times in ten, but another choice of orbitals often changes a share by 10 to 60% of itself, and typically moves a centre by 0.1 eV, or by 0.3 for an early metal's d and 0.7 for a metal's p."}, "notes": ["Our DFT code projects the states on free atoms' orbitals, made orthogonal by Löwdin's method, and our own script averages over energy, so counts and shares are approximate.", "A shell's centre is the mean energy of the middle 80% of its filled states, over all its element's atoms, and its marks are the means around their 10% and 90% points. Its count includes its share of the bonds, so a formally empty shell has one too.", "Energies are from the Fermi level, and states are counted down to −17 eV. A shell may have gaps between its marks, so its centre is a mean and needn't be a level. Weight in a distant band can pull a mark far out, and the centre too.", "Densities of states are of both spins, and are converged to about 5%, except beside narrow peaks and in dips. Those at the Fermi level are averaged over about 0.1 eV, so beside a steep edge they take in its tail.", "The rest of the states lies in shells that aren't named, such as most elements' outer s, or in no orbital, as between the atoms. Most metals' empty p shells aren't projected on, so their neighbours' counts and shares take in part of that weight.", "The d shell of Ho is wide enough to take in part of the neighbours' states, so its weight in the filled states and at the Fermi level can be too high.", "The remaining notes are on the crystal's structure and ground state.", "Ho is calculated as trivalent, with its 4f electrons held in the core, so their moment and levels are left out. Its PAW file is pslibrary's, regenerated with an added f projector that was set by agreement with VASP.", "r²SCAN can give a metal moments that are too large, or that the real one lacks, and can choose the wrong order."], "structure": {"cell": {"a": 5.92, "b": 11.447, "c": 3.439}, "sites": [["Ho", "4g", 0.1243, 0.1513, 0], ["Cr", "4g", 0.1265, 0.4172, 0], ["B", "4h", 0.0249, 0.6914, 0.5], ["B", "4h", 0.1134, 0.5467, 0.5], ["B", "4h", 0.1371, 0.9678, 0.5], ["B", "4h", 0.2171, 0.8153, 0.5]], "relaxed_in": "r²SCAN", "starting_structure": "a calculated one from the Materials Project"}, "values": {"filled_shells": {"Ho 5d": {"electrons_per_atom": 2.1, "centre_eV": -4.09, "lower_mark_eV": -9.7, "upper_mark_eV": -1.1}, "Cr 3d": {"electrons_per_atom": 4.9, "centre_eV": -2.62, "lower_mark_eV": -6.4, "upper_mark_eV": -1.0}, "B 2p": {"electrons_per_atom": 2.5, "centre_eV": -4.44, "lower_mark_eV": -9.3, "upper_mark_eV": -1.8}}, "states_at_the_fermi_level_per_eV_per_atom": 0.038, "mean_states_per_eV_per_atom_in_ranges_from_the_fermi_level": {"−1.5 to 0 eV": 0.25, "−0.3 to 0 eV": 0.077, "0 to 0.3 eV": 0.05, "0 to 1.5 eV": 0.31}, "shares_at_the_fermi_level_percent": {"Cr 3d": 43, "Ho 5d": 33, "B 2p": 20, "the rest": 4}, "states_at_the_fermi_level_per_eV_per_atom_of_its_element": {"Ho 5d": 0.075, "Cr 3d": 0.098, "B 2p": 0.011}}, "ground_state": {"method": "r²SCAN", "program": "our DFT code", "energy_above_hull_meV_per_atom": 0, "magnetic_order_without_4f_moments": "antiferromagnetic"}, "notes_on_the_results": {"notes": ["Within 1.5 eV of the Fermi level the density of states, per eV and atom and averaged over about 0.1 eV, is highest (0.64) at the upper end of that range. Within 1.5 eV of the Fermi level it is lowest (0.032) at +0.05 eV."]}, "run_times": {"this_property": ["Our DFT code, r²SCAN single point with density of states (24 atoms, 180 k-points, 1,254-point k-mesh for the density of states, spin-polarised): 3.4 min on 16 vCPUs (AMD EPYC)."]}}